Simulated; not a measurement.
{"formula": "ZrPtSi", "space_group": "Pnma", "property": "band gap", "method": {"name": "HSE06, without phonons or spin–orbit coupling, but for the values that name the coupling", "program": "dft", "known_error": "In our tests HSE06 closed several narrow gaps, of up to 0.3 eV, and an optical one of 0.75 eV. A zero can also be false where the real crystal has a lower symmetry."}, "values": {"band_gap_eV": 0.0, "band_gap_with_spin_orbit_eV": 0.0}, "structure": {"cell": {"a": 6.629, "b": 3.912, "c": 7.566}, "sites": [["Zr", "4c", 0.024, 0.25, 0.178], ["Pt", "4c", 0.1453, 0.25, 0.5647], ["Si", "4c", 0.2641, 0.25, 0.8785]], "relaxed_in": "r²SCAN", "starting_structure": "a measured one from the Crystallography Open Database"}, "ground_state": {"method": "r²SCAN", "program": "dft", "energy_above_hull_meV_per_atom": 0, "band_gap_eV": 0.0, "band_gap_with_spin_orbit_eV": 0.0, "magnetic_order": "none"}, "notes_on_the_results": {"notes": ["The valence and conduction bands overlap, by at least 0.37 eV.", "When HSE06 is made self-consistent with spin–orbit coupling, any gap is still under 0.05 eV."]}, "run_times": {"this_property": ["HSE06 single point with band energies (12 atoms, 72 k-points, bands at 8 k-points): 3.4 min on 16 vCPUs (AMD EPYC).", "HSE06+SOC single point with band energies (12 atoms, 72 k-points, bands at 4 k-points): 5.0 min on 32 vCPUs (AMD EPYC).", "Together these used 3.6 vCPU-hours."]}}